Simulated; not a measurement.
{"formula": "CoRhF6", "space_group": "C2", "property": "orbital make-up of the electronic states", "method": {"name": "r²SCAN+U (U = 2.3 eV on Co), with Löwdin's projections of the states", "program": "our DFT code", "known_error": "In our tests on eleven compounds of Cr to Ni, VASP's U, which acts on other orbitals than our DFT code's, gave the d states 1 to 9 points more of the valence edge, in one made the lowest empty state another band's, and moved the d states' centre up by up to 0.4 eV and the anion's p down by up to 0.6 in the five where those were compared, while another choice of orbitals often changes a share by 10 to 60% of itself."}, "notes": ["Our DFT code projects the states on free atoms' orbitals, made orthogonal by Löwdin's method, and our own script averages over energy, so counts and shares are approximate.", "A shell's centre is the mean energy of the middle 80% of its filled states, over all its element's atoms, and its marks are the means around their 10% and 90% points. Its count includes its share of the bonds, so a formally empty shell has one too.", "What a shell has below the lowest energy that is counted, as in the 2s bands of N, O and F, is left out, so its count can be short.", "Energies are from the valence-band top, and states are counted down to −12 eV. A shell may have gaps between its marks, so its centre is a mean and needn't be a level. Weight in a distant band can pull a mark far out, and the centre too.", "The U lowers the filled states of the shell that it acts on and raises the empty ones, so these figures depend on its size.", "The shares of the highest filled and the lowest empty state are means over any states that are degenerate with them. Those within 0.3 eV can differ, since a flatter band nearby can outweigh that state.", "The rest of the states lies in shells that aren't named, such as most elements' outer s, or in no orbital, as between the atoms. Most metals' empty p shells aren't projected on, so their neighbours' counts and shares take in part of that weight.", "The remaining notes are on the crystal's structure and ground state.", "The crystal's structure is within 0.1 Å of space group P312.", "r²SCAN+U can choose the wrong magnetic order, or give one to a crystal that really has none.", "With a U, an order of the d orbitals can distort a crystal far more than it really does."], "caution": "The crystal's structure or ground state is in some doubt; see the notes after the results.", "values": {"filled_shells": {"Co 3d": {"electrons_per_atom": 7.0, "centre_eV": -2.84, "lower_mark_eV": -5.9, "upper_mark_eV": -0.5}, "Rh 4d": {"electrons_per_atom": 6.7, "centre_eV": -3.15, "lower_mark_eV": -6.8, "upper_mark_eV": -0.3}, "F 2p": {"electrons_per_atom": 5.6, "centre_eV": -4.1, "lower_mark_eV": -6.4, "upper_mark_eV": -1.9}}, "shares_within_0.3_eV_of_the_valence_band_top_percent": {"Rh 4d": 44, "F 2p": 30, "Co 3d": 24, "the rest": 1}, "shares_within_0.3_eV_of_the_conduction_band_bottom_percent": {"Rh 4d": 58, "F 2p": 30, "Co 3d": 10, "the rest": 1}, "shares_of_the_highest_filled_state_percent": {"Rh 4d": 39, "F 2p": 30, "Co 3d": 29, "the rest": 1}, "shares_of_the_lowest_empty_state_percent": {"Rh 4d": 63, "F 2p": 27, "Co 3d": 7, "the rest": 3}, "other_spins_edge_below_the_valence_band_top_eV": 0.25, "other_spins_edge_above_the_conduction_band_bottom_eV": 2.1, "top_and_bottom_have_opposite_spins": false}, "structure": {"cell": {"a": 4.835, "b": 8.394, "c": 4.635, "beta": 90.15}, "sites": [["Co", "2a", 0, 0, 0], ["Rh", "2b", 0, 0.6669, 0.5], ["F", "4c", 0.1551, 0.829, 0.2585], ["F", "4c", 0.1587, 0.508, 0.2545], ["F", "4c", 0.1741, 0.167, 0.2508]], "relaxed_in": "r²SCAN+U (U = 2.3 eV on Co)", "starting_structure": "a calculated one from the Alexandria database"}, "ground_state": {"method": "r²SCAN+U", "program": "our DFT code", "energy_above_hull_meV_per_atom": 10, "magnetic_order": "ferromagnetic"}, "notes_on_the_results": {"notes": ["The remaining notes are on the crystal's structure and ground state.", "The crystal's relaxation began in space group P312 with 8 atoms in the primitive cell, and didn't keep that symmetry.", "Another structure of this formula, one built by analogy with a form of NiRhF₆, in space group P-1, lies 8 meV per atom below the crystal.", "The electrons with a U may settle in several states, and this is the lowest that a search found in this cell.", "The crystal has moments on Rh, which has no U, and in our tests on such compounds so narrow a gap in r²SCAN+U was typically a seventh of HSE06's.", "The ground state leaves out spin–orbit coupling, which is strong on Rh, and can change or remove the moments, and with them the order and any gap."]}, "run_times": {"this_property": ["Our DFT code, r²SCAN+U single point with density of states (16 atoms, 168 k-points, 1,008-point k-mesh for the density of states, spin-polarised): 1.9 min on 16 vCPUs (AMD EPYC)."]}}